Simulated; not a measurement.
{"material": "amorphous Ta₆₂Mg₃₈ oxide", "family": "amorphous high-κ oxides", "design": {"base": "Ta", "second": "Mg", "second_percent": 38, "third": null, "third_percent": 0, "fourth": null, "fourth_percent": 0, "nitrogen": 0}, "nominal_atomic_percent": {"Mg": 12.97, "O": 65.87, "Ta": 21.16}, "method": "The learned potential PET-MAD-S 1.6 cooled 6 melts of about 101 atoms (starting temperature 3900 to 4400 K) at 86 to 97 K/ps, with its pressure corrected to DFT's, to 45% of their starting temperature, and then to 300 K in a few ps. r²SCAN+rVV10 then relaxed each glass's atoms and volume at 0 K. Springs kept the hot anions from pairing. So fast a quench leaves more disorder than a real glass has, and the composition may really crystallise or unmix. VASP then calculated the cells in r²SCAN+rVV10 at one k-point, without spin. A cell counts as relaxed if no force is over 0.15 eV/Å. A learned potential proposes how the ions follow a strain or a field, and directions in which it slides are pinned. That can leave one cell's modulus a fifth too high. The moduli are Voigt's averages, an upper bound. Neighbours are counted within 1.32 times the cation's usual distance to its three nearest anions, and their means are over the cations. The mean bond length averages each kind of bond's median. The formation energy is from the elements' crystals and molecules, whose runs had their own cutoff and k-meshes, with no correction. The electrons' responses are plain r²SCAN's. The spectrum is of independent electrons on a finer mesh, with the empty bands raised by HSE06's shift. Tauc's line is fitted where α is 30,000 to 200,000 per cm, and no gap is given where it ends well below the cells' lowest transitions. The index is at 633 nm, from ε∞ in a finite field, with that spectrum's dispersion.", "check_against_measurements": {"summary": "Against measurements on dense films and bulk glasses of oxides and oxynitrides, this method's mean error, and its root-mean-square error in a change, were: density 1% low and 5% (45 cases); Young's modulus 18% low and 21% (29 cases); index 1% high and 3% (34 cases); dielectric constant κ 3% low and 37% (76 cases); Tauc gap 13% low and 23% (31 cases, and 1 with no value). Over amorphous materials of all sorts, they were 1% high and 2% for 50 bond lengths, and 1% high and 13% for 53 coordination numbers. No formation energy or thermal conductivity was compared.", "properties": {"density": {"bar": "met", "least_change_taken_as_resolved": "12%"}, "Young's modulus": {"bar": "missed, with an error in a change of 21% (23% among films), against a bar of 11% and 64% for predicting no change", "least_change_taken_as_resolved": "26%"}, "refractive index": {"bar": "missed, with an error in a change of 4.1% among films, against a bar of 3.5% and 19% for predicting no change", "least_change_taken_as_resolved": "7%"}, "dielectric constant κ": {"bar": "missed, with an error in a change of 37% (45% among films), against a bar of 15% and 90% for predicting no change", "least_change_taken_as_resolved": "57%"}, "Tauc gap": {"bar": "missed, with an error in a change of 23%, against a bar of 9% and 39% for predicting no change", "least_change_taken_as_resolved": "26%"}, "mean bond length": {"bar": "missed, with an error in a change of 2.7% among films, against a bar of 2% and 22% for predicting no change", "least_change_taken_as_resolved": "4%"}, "mean coordination number": {"bar": "missed, with an error in a change of 13% (15% among films), against a bar of 10% and 69% for predicting no change", "least_change_taken_as_resolved": "17%"}}}, "density_g_per_cm3": {"mean": 6.751, "standard_error": 0.142, "cells": 6}, "youngs_modulus_gpa": {"mean": 107.068, "standard_error": 5.055, "cells": 6}, "refractive_index": {"mean": 1.962, "standard_error": 0.018, "cells": 4}, "static_dielectric_constant": {"mean": 14.952, "standard_error": 0.531, "cells": 4}, "tauc_gap_ev": {"mean": 4.956, "standard_error": 0.05, "cells": 4}, "mean_coordination": {"mean": 5.51, "standard_error": 0.071, "cells": 6}, "mean_bond_length_angstrom": {"mean": 1.995, "standard_error": 0.007, "cells": 6}, "formation_energy_ev_per_atom": {"mean": -3.04, "standard_error": 0.006, "cells": 6}, "reuss_lower_bound_on_youngs_modulus_gpa": 99.632, "neighbours": {"Mg": {"O": {"number": 5.231, "median_distance_angstrom": 2.045}}, "O": {"Mg": {"number": 1.025, "median_distance_angstrom": 2.045}, "Ta": {"number": 1.827, "median_distance_angstrom": 1.966}}, "Ta": {"O": {"number": 5.68, "median_distance_angstrom": 1.966}}}, "spectrum": {"note": "Near and below the gap it includes the defect states that so fast a quench leaves.", "photon_energy_ev": [4.0, 4.5, 5.0, 5.5, 6.0, 6.5, 7.0, 7.5, 8.0], "epsilon_2": [0.0, 0.0, 0.039, 0.574, 2.127, 3.659, 4.619, 4.792, 4.531]}, "notes_on_the_results": {"remarks": ["HSE06's highest filled and lowest empty levels at Γ, which may be a defect's, lie 5.18, 5.00, 4.73, 4.80 eV apart in the cells. It puts the six levels on each side of the gap 1.08 eV further apart, on average, than r²SCAN does.", "Tauc's line is fitted to the cells' mean r²SCAN spectrum of independent electrons, raised by that much, where α is 30,000 to 200,000 cm⁻¹. α first reaches 10,000 cm⁻¹ at 5.15 eV and 100,000 cm⁻¹ at 5.65 eV.", "The cells' own indices are 1.936, 1.953, 1.945, 2.014, and those cells' mean density is 6.593 g/cm³."]}, "run_times": ["melt and quench on the learned potential PET-MAD-S 1.6 (with VASP's single points, to correct its pressure), 6 runs (96 to 103 atoms): 3,627 to 8,147 s each on 4 vCPUs (AMD EPYC, Intel Xeon).", "r²SCAN+rVV10 relaxation in VASP, 6 runs (96 to 103 atoms): 409 to 1,597 s each on 16 vCPUs (AMD EPYC, Intel Xeon).", "r²SCAN response to a field in VASP, 4 runs (96 to 103 atoms): 780 to 2,538 s each on 16 vCPUs (AMD EPYC, Intel Xeon).", "r²SCAN+rVV10 force constants in VASP, 4 runs (96 to 103 atoms): 432 to 883 s each on 16 vCPUs (AMD EPYC, Intel Xeon).", "r²SCAN+rVV10 elastic constants in VASP, 6 runs (96 to 103 atoms): 751 to 1,763 s each on 16 vCPUs (AMD EPYC, Intel Xeon).", "HSE06 levels in VASP, 4 runs (96 to 103 atoms): 125 to 391 s each on 16 vCPUs (AMD EPYC).", "r²SCAN optical spectrum in VASP, 4 runs (96 to 103 atoms): 365 to 816 s each on 16 vCPUs (AMD EPYC, Intel Xeon)."]}